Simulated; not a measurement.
{"formula": "GdV0.25Ga0.75O3", "space_group": "Pnma", "property": "random alloy", "of": {"alloy": "GdV1-xGaxO3", "x": 0.75}, "method": {"name": "r²SCAN+U (U = 1 eV on V) on a special quasirandom cell of 80 atoms, at 0 K and without the entropy of mixing; the gap is HSE06's without spin–orbit coupling, from that cell's highest filled level to its lowest empty one", "program": "The DFT code, and icet 4.0 for the arrangement", "known_error": "In our tests on seven magnetic oxides of Ti or V, HSE06's gap was 0.9 to 2.2 eV wider than the measured one."}, "notes": ["The gap is that of one small arrangement, whose outermost levels may lie on a few atoms, so it can differ in a larger cell.", "In our tests two codes' mixing energies differed by up to 1.3 meV per atom, which here would be 0.03 eV in the interaction parameter.", "r²SCAN+U can choose the wrong magnetic order for an end member, or give one to a crystal that really has none.", "The cell holds only 4 V atoms, so it is a rough stand-in for a random alloy.", "The distances are means over each shared site's 6 nearest atoms."], "structure": {"cell": {"a": 5.579, "b": 7.608, "c": 5.325}, "sites": [["Gd", "4c", 0.0624, 0.25, 0.4837], [{"V": 0.25, "Ga": 0.75}, "4a", 0, 0, 0], ["O", "4c", 0.4701, 0.25, 0.5983], ["O", "8d", 0.1989, 0.551, 0.6998]], "relaxed_in": "r²SCAN+U", "starting_structure": "one between the relaxed GdVO3 and GdGaO3, both begun in the structure of GdVO3, which is a calculated one from the Materials Project"}, "values": {"band_gap_eV": 2.96, "mixing_energy_meV_per_atom": 1.5, "interaction_parameter_eV_per_shared_site": 0.039, "formation_energy_eV_per_atom": -3.078, "net_spin_moment_μB_per_atom": 1.3, "mean_sizes_of_spin_moments_in_atomic_spheres_μB": {"Gd": 6.86, "V": 1.5}, "density_g_per_cm3": 7.94, "volume_Å3_per_atom": 11.3, "volume_above_vegards_law_percent": 0.0, "mean_nearest_neighbour_distances_Å": {"V–O": 2.01, "Ga–O": 1.99}}, "ground_state": {"method": "r²SCAN+U", "program": "dft", "energy_above_hull_meV_per_atom": 20}, "notes_on_the_results": {"notes": ["Among measured and predicted phases the hull is of Gd3Ga5O12 (Ia-3d), Gd3GaO6 (Cmc2_1) and GdVO3 (Pnma), and lies 19 meV per atom below the end members in this structure, from which the mixing energy is taken.", "The cell's spins were started in the ferrimagnetic order that was found for GdVO3, with its ions' orbitals filled as in the end members. Another cell, which was started in GdGaO3's order, gave a mixing energy of 2.0 meV per atom, at x = 0.75. No other start was tried, so a lower state may exist, and a real alloy's spins may be disordered. The mixing energy is taken from each end member's own lowest state, which for GdGaO3 is antiferromagnetic.", "Of its spins, 4 of the 4 on V ended against the net moment, and none had turned over.", "The structure is the supercell's average, in GdVO3's symmetry, and the atoms lie up to 0.06 Å from its sites. A learned potential took the relaxation's first steps, and DFT finished it.", "The formation energy is relative to ferromagnetic hcp Gd, α-Ga, V's fitted energy and O₂'s fitted energy."]}, "run_times": {"this_property": ["r²SCAN+U single point, 12 runs (20 atoms, spin-polarised): from 8 s (24 k-points, light settings) to 2.1 min (180 k-points) on 4 vCPUs, summing to 13 min.", "r²SCAN+U single point, 33 runs (spin-polarised, light settings): from 15 s to 1.8 min (both of those: 20 atoms, 90 k-points) on 16 vCPUs, summing to 22 min.", "r²SCAN+U search for the lowest filling of the orbitals, 2 runs (20 atoms, 18 k-points, spin-polarised, light settings): 48 s to 13 min each on 4 vCPUs (Intel Xeon).", "r²SCAN+U relaxation, 2 runs (20 atoms, spin-polarised): 80 s (36 k-points, 9 steps) and 5.1 min (180 k-points, 5 steps) on 4 vCPUs (Intel Xeon).", "r²SCAN+U relaxation (20 atoms, 90 k-points, spin-polarised, 4 steps): 23 s on 16 vCPUs (AMD EPYC).", "r²SCAN+U single point with band energies (20 atoms, 180 k-points, bands at 117 k-points, spin-polarised): 4 s on one H100 GPU.", "r²SCAN+U single point with band energies (20 atoms, 180 k-points, bands at 42 k-points, spin-polarised): 88 s on 4 vCPUs (Intel Xeon Platinum 8488C).", "The learned potential PET-OMat, first guess at the structure, which DFT may not use (20 atoms): 9 s on 4 vCPUs (AMD EPYC).", "r²SCAN single point, 12 runs (20 atoms, spin-polarised): from 22 s (36 k-points, light settings) to 30 s (54 k-points) on 4 vCPUs (Intel Xeon), summing to 5.1 min.", "r²SCAN single point, 12 runs (spin-polarised): from 6 s (40 atoms, 24 k-points, light settings) to 29 s (20 atoms, 200 k-points) on 16 vCPUs, summing to 2.4 min.", "r²SCAN relaxation, 3 runs (20 atoms, 36 k-points, spin-polarised): from 12 s (2 steps) to 22 s (6 steps) on 16 vCPUs (Intel Xeon), summing to 55 s.", "r²SCAN single point with band energies, 2 runs (20 atoms, 200 k-points, spin-polarised): 19 s (bands at 15 k-points) and 57 s (bands at 73 k-points) on 16 vCPUs.", "The learned potential PET-OMat, relaxations of the shaken end members, with the choice of their supercell (80 atoms): 25 s on 4 vCPUs (AMD EPYC).", "icet and the learned potential PET-OMat, search for a special quasirandom structure, and its relaxation to start DFT from (80 atoms): 31 s on 4 vCPUs (AMD EPYC).", "r²SCAN+U relaxation, 4 runs (80 atoms, spin-polarised): from 12 min (3×3×3 k-mesh, 5 steps) to 63 min (48 k-points, 7 steps) on 16 vCPUs, summing to 2.4 h.", "r²SCAN+U single point, 2 runs (80 atoms, 48 k-points, spin-polarised): 23 to 34 min each on 16 vCPUs (Intel Xeon).", "r²SCAN+U single point with band energies, 2 runs (80 atoms, 48 k-points, spin-polarised): 19 min (bands at 36 k-points) and 40 min (bands at 15 k-points) on 16 vCPUs.", "HSE06 single point with band energies (80 atoms, 8 k-points, bands at 1 k-point, spin-polarised): 15 min on 32 vCPUs (Intel Xeon).", "Together these used 87 vCPU-hours and 4 s of an H100.", "Its runs, timed or not, include those on its pure end members."]}}